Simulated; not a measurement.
{"formula": "TaCl3", "space_group": "C2/m", "property": "a structure, formation energy and energy above competing phases from up to four learned potentials", "method": {"name": "a look by learned potentials, starting from the crystal as relaxed in r²SCAN+rVV10", "program": "UPET 0.3.1; MACE 0.3.16; ASE 3.30", "run_in": "the learned potential PET-MAD", "as_run": ["Learned potentials relaxed the crystal again, with its symmetry kept, so the structure and all values here come from their relaxations and not from DFT's. They give no moments and no gap. This is PET-MAD's structure."], "in_general": "Up to four learned potentials, and not DFT, relax the crystal, its elements and its likeliest competing phases: PET-MAD 1.6 and PET-OMATPES, which learned r²SCAN, and PET-OMat and MACE-MPA-0, which learned PBE. The first that suits it gives the values. None has dispersion or tells magnetic orders apart. For nine in ten dense, nonmagnetic crystals, volume was within 1% of r²SCAN's, and energy above competing phases within 25 meV per atom. ASE relaxes each structure, and our own scripts compare their energies. A gas is taken as a solid, with a fixed correction to r²SCAN's gas in the potentials that learned that functional.", "caveats": ["This crystal's bonds form no network in three dimensions. If its parts are held together only weakly, the volume can be far off, since the energy then changes little with the gaps between them and no potential has dispersion.", "We have no measured structure of TaCl₃. This layered one is hypothetical, and may not be the solid that was measured."]}, "notes": ["potential | learned from | space group | volume (Å³ per atom) | formation energy (eV per atom) | height above the lowest mixture (meV per atom) | height above the formula's lowest other listed structure (meV per atom)", "This crystal's bonds form no network in three dimensions. If its parts are held together only weakly, the volume can be far off, since the energy then changes little with the gaps between them and no potential has dispersion.", "Fixed settings of the potentials' relaxations of a crystal and its competing phases, unless a run says otherwise: BFGS moves the atoms and the cell together, in steps of up to 0.15 Å, until the forces are under 0.003 eV/Å or ten energies in a row lie within 0.04 meV per atom. It stops after 300 steps, or fewer in a cell of over 20 atoms, and has then settled only if its energy moved by under 2 meV per atom in the last fifth of those steps."], "values": {"volume_in_a_learned_potential_at_its_own_relaxed_structure_in_Å³_per_atom": 24.0, "formation_energy_in_a_learned_potential_at_its_own_relaxed_structures_in_eV_per_atom": -1.417, "energy_above_competing_phases_in_a_learned_potential_at_its_own_relaxed_structures_in_meV_per_atom": 126}, "structure": {"cell": {"a": 6.142, "b": 9.821, "c": 6.362, "beta": 106.49}, "sites": [["Ta", "4g", 0, 0.1328, 0], ["Cl", "4i", 0.2571, 0, 0.2802], ["Cl", "8j", 0.2377, 0.3311, 0.2212]], "relaxed_in": "r²SCAN+rVV10", "starting_structure": "a calculated one from the Alexandria database"}, "notes_on_the_results": {"notes": ["Learned potentials relaxed the crystal again, with its symmetry kept, so the structure and all values here come from their relaxations and not from DFT's. They give no moments and no gap. This is PET-MAD's structure.", "Relaxed TaCl₃: space group C2/m, 8 atoms in the primitive cell, 24.00 Å³ per atom, 4.97 g/cm³", "{\"group\": \"C2/m\", \"cell\": {\"a\": 6.147, \"b\": 10.002, \"c\": 6.52, \"beta\": 106.69}, \"sites\": [[\"Ta\", \"4g\", 0, 0.1334, 0], [\"Cl\", \"4i\", 0.2518, 0, 0.2749], [\"Cl\", \"8j\", 0.24, 0.3277, 0.2173]]}", "Neighbours: Ta has 6 Cl (2 at 2.41, 2 at 2.45 and 2 at 2.60 Å) and 1 Ta at 2.67 Å [TaCl₆ octahedron, angles 80 to 113°]. Cl1 has 2 Ta at 2.41 Å (67° apart). Cl2 has 2 Ta at 2.45 and 2.60 Å (100° apart).", "The strongest bonds, judged by their lengths, form layers, and the shortest contact between those is Cl–Cl at 3.58 Å.", "PET-MAD | r²SCAN | C2/m | 24.00 | −1.417 | 126 | −2", "PET-OMATPES | r²SCAN | C2/m | 24.26 | −1.432 | 101 | −11", "PET-OMat | PBE | C2/m | 26.69 | −1.158 | 151 | 63", "MACE-MPA-0 | PBE | C2/m | 24.15 | −1.154 | 153 | 93", "Each potential's energies are on its own scale. It relaxed the elements too, and the listed phases that were likeliest to compete: 6 compounds of other formulas and 2 other structures of this formula. In PET-MAD the energy above these competing phases is 126 meV per atom, which is the height above the mixture. The crystal lies within 5 meV per atom of the lowest other listed structure in that potential, which counts as a tie.", "In PET-MAD, PET-OMATPES and PET-OMat, the lowest mixture is 70% Ta₂Cl₅ (from the Materials Project, space group Ia-3d) and 30% TaCl₅ (from the Materials Project, space group C2/m), by atoms. In MACE-MPA-0, it is 70% Ta₂Cl₅ (from the Materials Project, space group Ia-3d) and 30% TaCl₅ (structure by analogy, space group P-1), by atoms. In PET-MAD, the formula's lowest other listed structure is TaCl₃ (structure by analogy, space group R-3). In PET-OMATPES, PET-OMat and MACE-MPA-0, it is TaCl₃ (from the Materials Project, space group Fd-3m).", "Relaxing the crystal took 25 steps in PET-MAD, 24 steps in PET-OMATPES (from PET-MAD's result), 26 steps in PET-OMat and 39 steps in MACE-MPA-0."]}, "run_times": {"this_calculation": ["The learned potentials MACE-MPA-0, PET-MAD, PET-OMat and PET-OMATPES, relaxation in each, 12 runs: from 11 s (1 atom) to 79 s (36 atoms) on 4 vCPUs, summing to 8.5 min."]}}